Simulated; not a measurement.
{"formula": "GdTaO4", "space_group": "Cmc2_1", "property": "magnetic ordering temperature, exchange couplings and magnons", "method": {"name": "r²SCAN fit to collinear orders' energies, with a classical Monte Carlo", "program": "The DFT code and UppASD 6.0.2", "known_error": "Our tests had too few crystals with such spins to give its error."}, "notes": ["These values belong to the calculated collinear order, which may well not be the real one, and another order would have others.", "The couplings are from the energies of collinear orders, with the relaxed crystal held. 16 runs were made, in cells of up to 24 atoms. The k-meshes have 30 to 60 points.", "The model leaves out anisotropy, which can hold a collinear order against a small gain.", "The Curie–Weiss temperature is much rougher than an ordering temperature, and can have the wrong sign where couplings compete.", "A coupling's neighbours are the number of such pairs that an atom of its first site has, on average.", "With the same couplings, quantum spins S would have mean-field and Curie–Weiss temperatures (S + 1)/S times as large as these classical ones.", "The model leaves out the spins' dipolar energy, which matters where they order at a few kelvin.", "The values leave out spin–orbit coupling.", "The remaining notes are on the crystal's structure and ground state.", "In a wide-gap oxide of Ti, V, Nb, Ta, Mo or W, the gap in r²SCAN is typically 0 to 15% below the measured edge of absorption, by our tests.", "r²SCAN can choose the wrong magnetic order, or give one to a crystal that really has none."], "caution": "Some of these results are doubtful; see the notes after them.", "structure": {"cell": {"a": 3.88, "b": 14.958, "c": 5.468}, "sites": [["Gd", "4a", 0, 0.1865, 0], ["Ta", "4a", 0, 0.4152, 0.0564], ["O", "4a", 0, 0.0949, 0.6039], ["O", "4a", 0, 0.2995, 0.2739], ["O", "4a", 0, 0.3341, 0.7835], ["O", "4a", 0, 0.473, 0.398]], "relaxed_in": "r²SCAN", "starting_structure": "a calculated one from the Alexandria database"}, "values": {"neel_temperature_K": null, "mean_field_temperature_K": null, "curie_weiss_temperature_K": -5.6, "model_keeps_the_order": false, "magnon_bandwidth_meV": null, "mean_spins_with_what_they_induce_μB": {"Gd": 7.0}, "chief_couplings": [{"pair": "Gd–Gd", "distance_Å": 3.85, "neighbours": 4, "spins": "opposed", "J_meV": -0.26}, {"pair": "Gd–Gd", "distance_Å": 3.88, "neighbours": 2, "spins": "parallel", "J_meV": -0.2}, {"pair": "Gd–Gd", "distance_Å": 5.47, "neighbours": 2, "spins": "parallel", "J_meV": -0.01}, {"pair": "Gd–Gd", "distance_Å": 6.21, "neighbours": 2, "spins": "opposed", "J_meV": 0.0}, {"pair": "Gd–Gd", "distance_Å": 6.7, "neighbours": 4, "spins": "parallel", "J_meV": 0.0}, {"pair": "Gd–Gd", "distance_Å": 7.32, "neighbours": 4, "spins": "opposed", "J_meV": 0.0}, {"pair": "Gd–Gd", "distance_Å": 7.73, "neighbours": 4, "spins": "parallel", "J_meV": 0.0}]}, "measured": ["Measured on GdTaO4 (C2/c): Curie-Weiss temperature -2.77 K (fitted from 50 to 300 K, by magnetic susceptibility, on a polycrystal)."], "ground_state": {"method": "r²SCAN", "program": "dft", "energy_above_hull_meV_per_atom": 70, "magnetic_order": "antiferromagnetic"}, "notes_on_the_results": {"notes": ["They are fitted to E = −Σ J e·e over pairs of unit vectors, so a positive J favours parallel spins. There are 7 couplings, out to 7.7 Å, which take in those of longer bonds. The fit has no separate term for one bond within that reach, at 6.70 Å, so its coupling is either missing or taken in by others. The model lacks a coupling between spins two steps apart along a row of neighbours, at 7.8 Å, which no order in a merely doubled cell can show. The fit misses the energies by 0.00 meV per spin, where those energies span 1.0 meV per spin.", "All of one atom's couplings add up to: Gd +0.61 meV. In such a sum each counts as positive where it favours this order. In the model, parallel spins lie 1.0 meV per spin above this order, with the structure held.", "Cooled in UppASD, the model ends in a spiral or canted state, 0.05 meV per spin below this order. That gain is 14.5% of the cooled state's energy. In that state the Gd–Gd pairs at 3.85 Å that are opposed in this order have a mean cosine of −0.64, and the Gd–Gd pairs at 3.88 Å that are parallel in this order have a mean cosine of −0.17.", "In a classical Monte Carlo (UppASD) the cooled state orders at 0.79 K, against 2.7 K in mean field. Since that state isn't the collinear order that was calculated, neither of its temperatures is given as a value. In one direction its order has next to no stiffness, since its layers or chains are hardly coupled or since couplings cancel, and a lone layer or chain of such spins never quite orders. So the Monte Carlo's figure is only an estimate: the temperature at which the order spreads across the finite sample that was simulated, or across one of its layers. Whether and where the real crystal orders would depend on its anisotropy and on quantum fluctuations, which are left out.", "The remaining notes are on the crystal's structure and ground state.", "The crystal lies 70 meV per atom above another structure of this formula, one from the Materials Project in space group P2/c."]}, "run_times": {"this_property": ["r²SCAN single point, 11 runs (spin-polarised): from 15 s (12 atoms, 60 k-points) to 40 s (24 atoms, 30 k-points) on 4 vCPUs (AMD EPYC), summing to 5.4 min.", "r²SCAN single point, 5 runs (24 atoms, spin-polarised): from 12 s to 19 s (both of those: 48 k-points) on 16 vCPUs (AMD EPYC), summing to 79 s.", "UppASD, classical Heisenberg Monte Carlo temperature scan with the model's ground state (2 spins and 22 couplings per cell, supercells of some thousands of spins): 2.1 min on 16 vCPUs (AMD EPYC).", "Together these used 77 vCPU-minutes."]}}